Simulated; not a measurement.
{"formula": "Cs2KSb", "space_group": "P6_3/mmc", "property": "electric field gradients and quadrupole couplings", "method": {"name": "r²SCAN+rVV10", "program": "dft", "known_error": "In our tests on 74 crystals, 83 quadrupole couplings of various elements lay typically 10% from the measured ones, and within 25% four times in five, though small ones can be far off."}, "notes": ["The gradients are for atoms at rest. Vzz is the tensor's principal value of largest size. A coupling is the size of eQVzz/h, for the isotope's tabulated quadrupole moment Q (Stone, IAEA, INDC(NDS)-0833, 2021).", "Spin–orbit coupling is left out, which can move the gradients at and beside Sb. In our tests it moved some heavy elements' by next to nothing, and Bi's in Bi₂Se₃ by over half.", "The remaining notes are on the crystal's structure and ground state.", "Without spin–orbit coupling, a narrow gap in r²SCAN+rVV10 of a compound of Sb, Te, Hg or Tl can be too wide as well as too narrow."], "values": {"sites": {"Cs": {"Vzz_1e21_V_per_m2": -4.2, "asymmetry": 0.0, "isotope": "133Cs", "quadrupole_coupling_size_MHz": 0.348, "highest_NQR_line_MHz": 0.075}, "K": {"Vzz_1e21_V_per_m2": 3.9, "asymmetry": 0.0, "isotope": "39K", "quadrupole_coupling_size_MHz": 5.69, "highest_NQR_line_MHz": 2.85}, "Sb": {"Vzz_1e21_V_per_m2": 0.65, "asymmetry": 0.0, "Vzz_axis": "along c (towards a neighbouring Cs)", "isotope": "121Sb", "quadrupole_coupling_size_MHz": 8.49, "highest_NQR_line_MHz": 2.55}}}, "structure": {"cell": {"a": 6.186, "c": 11.891}, "sites": [["Cs", "4f", "1/3", "2/3", 0.5846], ["K", "2b", 0, 0, 0.25], ["Sb", "2c", "1/3", "2/3", 0.25]], "relaxed_in": "r²SCAN+rVV10", "starting_structure": "a calculated one, made by putting other elements into a structure from the Materials Project or the Crystallography Open Database and relaxing it with the learned potential PET-OMat"}, "ground_state": {"method": "r²SCAN+rVV10", "program": "dft", "energy_above_hull_meV_per_atom": 13, "magnetic_order": "none"}, "notes_on_the_results": {"notes": ["By Löwdin's projections, Sb's p orbital along the axis of Vzz holds 1.37 electrons, and the two across it 1.40 each on average. These counts move charge from anions to cations, so they compare only between sites with like neighbours, and to about 0.03 electron. In our tests an imbalance of under 0.2 electron followed the gradient poorly."]}, "run_times": {"this_property": ["r²SCAN+rVV10 single point with electric field gradients (8 atoms, 144 k-points): 18 s on 4 vCPUs (Intel Xeon).", "r²SCAN+rVV10 single point (8 atoms, 144 k-points): 25 s on 4 vCPUs (Intel Xeon).", "Together these used 2.9 vCPU-minutes."]}}